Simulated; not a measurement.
{"formula": "BaSrMo2O6", "space_group": "I4/mmm", "property": "altermagnetism and spin splitting", "method": {"name": "r²SCAN+U (U = 2.7 eV on Mo)", "program": "dft", "known_error": "Its classing of a given order agreed with a second analysis for all 137 antiferromagnets in our tests, so it is as sure as the calculated order and structure."}, "notes": ["These values belong to the calculated collinear order, which may well not be the real one, and another order would have others.", "The remaining notes are on the crystal's structure and ground state.", "r²SCAN+U can choose the wrong magnetic order, or give one to a crystal that really has none.", "With a U, an order of the d orbitals can distort a crystal far more than it really does."], "caution": "Some of these results are doubtful; see the notes after them.", "values": {"is_altermagnet": false, "largest_spin_moment_within_a_sphere_μB": 1.03}, "structure": {"cell": {"a": 5.798, "c": 7.875}, "sites": [["Ba", "2a", 0, 0, 0], ["Sr", "2b", 0, 0, 0.5], ["Mo", "4d", 0, 0.5, 0.25], ["O", "4c", 0, 0.5, 0], ["O", "8f", 0.25, 0.25, 0.25]], "relaxed_in": "r²SCAN+U (U = 2.7 eV on Mo)", "starting_structure": "a calculated one from the Materials Project"}, "ground_state": {"method": "r²SCAN+U", "program": "dft", "energy_above_hull_meV_per_atom": 31, "magnetic_order": "antiferromagnetic", "kind_of_order_is_decided_in_this_method": false}, "notes_on_the_results": {"notes": ["In the calculated order, spins are parallel out to 3.94 Å, and opposed in all of the Mo–Mo pairs at 4.10 Å and in all at 5.68 Å. The real crystal's pattern can be another.", "It isn't an altermagnet, since a translation takes one spin's atoms to the other's, which makes the two spins' bands the same at every k-point. It isn't ranked against other sorts of order, since a lower state was reached in which they weren't tried.", "The remaining notes are on the crystal's structure and ground state.", "The crystal's relaxation began in space group Fm-3m with 10 atoms in the primitive cell, and didn't keep that symmetry.", "The magnetic order is undecided, since a last start reached a state below the one that is given, and no other orders were tried there.", "Relaxed from bonds that are long and short in turn from ion to ion, which the starting structure's symmetry forbids, the crystal reaches a state with opposed spins that lies 99 meV per Mo below the state that is given, with a gap of about 0.9 eV. That shifts atoms by up to 0.04 Å, and the gain includes any tilts or other moves that come with it. So it would distort, and the values are the undistorted crystal's.", "The crystal comes out as a metal with its U, which suits insulators: a U favours moments, and an order of charges or orbitals that would open a gap can be missed."]}}